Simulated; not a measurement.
{"material": "amorphous SiO₂/largely crystalline HfO₂ with an oxide layer of 50% Mg and 50% Sm", "family": "dipole layers between amorphous silica and largely crystalline hafnia", "design": {"dopant": "Mg", "codopant": "Sm", "share": 50}, "added_cations_1e14_per_cm2": {"Mg": 3.63, "Sm": 3.63}, "method": "Learned potentials made this structure. NEP89 quenched the two films, and PET-MAD relaxed them, and then, with every mass set to 25 u, melted the middle of the stack at 5000 K, held it at 3200 K for 4.5 ps, cooled it to 1400 K in 9 ps and then to 100 K, and relaxed it. r²SCAN in our DFT code at 500 eV (PAW, Γ point, dipole correction) then relaxed it for up to 12 steps, towards 0.12 eV/Å. Atoms tagged 0 stayed where the potentials put them, and those tagged 2 moved as one body. The undoped stacks' and crystalline oxides' values were calculated beforehand in our DFT code, with the same PAW files. A threshold shift is the vacuum step of a blank, which is the same stack with a layer of HfO₂, less this stack's. The learned potential is poor for open 4f shells, so it melted Y in place of Sm, and only the DFT relaxation tells the two apart. There Sm is trivalent, with its 4f electrons held in the core, so their levels are left out of the gap.", "check_against_measurements": "This method missed its check: for six elements, differences between mean shifts were 0.32 V off, where 0.25 was allowed and predicting no change gives 0.44. That supports a large change's direction, and not its size. The other quantities are unchecked. No measured shift was compared for Sm.", "limits": "There is no silicon channel, gate metal or fixed charge, and the layer was put at the interface by hand. The potentials have no explicit long-range electrostatics. PET-MAD's energies favour large dipoles more than r²SCAN's do, so it probably exaggerates differences between layers. The slab's free faces can set its gap. The melt's height is fixed by an assumed volume for each oxide, which the added thickness mostly repeats.", "note": "This is one small glass. Its step scatters from glass to glass by 0.6 to 1.2 V, depending on the layer, so only the mean of many is a prediction. A state's shares are as our DFT code divides it among the atoms, and another division would give other shares.", "caution": "Some of these results are doubtful; see the notes after them.", "zero_of_the_shifts": "The blank only adds HfO₂ to HfO₂, which should shift nothing, yet its vacuum step lies 0.26 ± 0.05 V from that of the stack with no layer, for an unknown cause. So the zero of these shifts is unsure by about that much, and those from the blank were mostly more negative than the measured ones.", "threshold_shift_of_all_cells_V": {"mean": -0.436, "standard_error": 0.072, "cells": 128, "mean_from_the_stack_with_no_layer": -0.172}, "r2SCAN": {"vacuum_step_hafnia_less_silica_eV": -1.582, "slab_gap_eV": 3.677, "highest_filled_state_shares": {"Si": 0.01, "O": 0.95, "Hf": 0.02, "Mg": 0.01, "Sm": 0.01}, "lowest_empty_state_shares": {"Si": 0.0, "O": 0.39, "Hf": 0.6, "Mg": 0.0, "Sm": 0.0}, "threshold_shift_V": 0.73, "largest_force_left_eV_per_angstrom": 0.112, "dopants": {"Mg": {"effective_coordination_number": 4.4, "oxygen_bond_angstrom": 2.072, "share_of_its_oxygens_on_Si": 0.29, "share_of_its_oxygens_on_Hf": 0.71}, "Sm": {"effective_coordination_number": 4.56, "oxygen_bond_angstrom": 2.301, "share_of_its_oxygens_on_Si": 0.61, "share_of_its_oxygens_on_Hf": 0.44}}, "Si_O_Si_bridges": 41, "oxygens_on_one_Si": 14, "O_O_bonds": 0}, "structure_from_the_learned_potentials": {"cell_angstrom": [10.5, 10.5, 29.0], "elements": "Si O Si O O O O O O Si O O O O Si Si O Si O Si O O O O Si O Si Si O O Si O O Si Si Si O O O Si O Si O O O Si Si Si Si O O O O O O O O O O O Si Si O O Si O O Si O O O O O O O Hf Hf O O Hf O O O Hf O O Hf O Hf O O Hf O Hf O O Hf Hf O O Hf O O Hf O O O O Hf Hf Hf O O O O O Hf O Hf O O O O O O O O Hf Hf O O O Hf Hf Hf O O O O O O Hf Hf O O O Mg O Sm O Mg O Sm Sm O O O Sm O O Mg Mg", "tags": "000101000011010100011110011110011111011001010010000110010001110111100011112121111121212121212111112212112121222211122122222112111221221212221222111111111111111111", "positions_angstrom": [[9.522, 5.212, 6.573], [1.116, 10.161, 7.783], [8.882, 2.516, 6.566], [2.763, 8.894, 12.015], [2.77, 6.05, 5.74], [8.964, 5.705, 12.792], [8.828, 3.955, 5.789], [6.67, 3.954, 9.139], [2.35, 8.626, 5.858], [1.227, 9.735, 6.194], [4.414, 1.978, 13.254], [3.207, 6.182, 12.468], [7.623, 1.512, 6.299], [4.373, 8.426, 10.076], [9.323, 7.994, 6.512], [3.456, 4.445, 9.272], [2.025, 3.406, 5.478], [4.542, 7.228, 9.023], [2.175, 1.933, 7.529], [3.566, 9.645, 10.807], [9.987, 9.393, 10.013], [0.911, 1.968, 9.748], [4.725, 0.065, 11.485], [5.944, 7.46, 8.205], [6.15, 8.318, 6.825], [6.021, 2.316, 11.119], [2.654, 7.582, 13.043], [9.63, 7.81, 9.612], [2.718, 0.092, 9.728], [8.635, 5.38, 7.94], [1.447, 2.0, 6.071], [9.536, 0.831, 12.713], [3.578, 3.921, 14.848], [7.865, 8.941, 15.077], [9.61, 5.308, 11.4], [1.243, 3.064, 10.933], [1.71, 0.561, 5.35], [4.253, 3.082, 9.513], [7.703, 10.472, 11.031], [3.375, 7.465, 6.309], [9.518, 6.581, 5.73], [5.131, 4.243, 15.249], [7.717, 8.217, 6.405], [4.351, 5.744, 9.652], [3.365, 7.484, 7.934], [2.111, 4.739, 6.454], [5.468, 1.274, 12.263], [8.258, 4.146, 8.916], [6.875, 0.624, 7.465], [3.033, 4.495, 7.75], [9.944, 7.774, 8.019], [5.079, 5.527, 16.305], [0.144, 4.063, 11.595], [5.924, 9.937, 6.917], [8.842, 2.826, 8.164], [8.013, 8.127, 9.753], [4.935, 7.755, 5.853], [0.576, 4.932, 6.952], [10.242, 9.147, 5.824], [3.536, 7.84, 14.466], [8.375, 9.746, 9.782], [5.8, 2.674, 9.564], [5.98, 1.523, 8.457], [10.184, 6.592, 10.51], [8.13, 0.159, 12.625], [8.619, 4.526, 10.402], [1.139, 7.476, 13.555], [1.67, 0.915, 8.681], [10.326, 1.927, 6.194], [8.086, 10.448, 8.31], [2.285, 4.242, 10.373], [6.778, 0.953, 13.184], [6.572, 0.758, 18.055], [7.999, 10.23, 16.046], [1.425, 4.707, 23.645], [10.489, 3.157, 16.264], [8.43, 6.152, 22.115], [0.058, 3.988, 18.402], [8.167, 8.684, 19.02], [10.008, 7.78, 19.538], [5.965, 4.754, 13.976], [5.206, 3.494, 19.155], [6.673, 2.316, 21.639], [10.001, 2.325, 19.494], [1.418, 2.263, 23.582], [4.834, 6.453, 19.963], [3.174, 3.559, 23.221], [6.731, 5.797, 18.268], [6.675, 3.566, 23.225], [1.371, 6.637, 19.906], [4.928, 9.957, 23.642], [3.329, 2.385, 19.494], [10.172, 7.559, 21.624], [1.466, 10.416, 17.903], [8.495, 1.002, 19.915], [3.188, 6.694, 17.73], [4.782, 10.311, 18.157], [4.644, 7.932, 16.028], [6.678, 10.286, 21.828], [8.431, 9.964, 23.639], [6.872, 2.304, 19.374], [3.178, 5.03, 21.83], [8.413, 3.647, 19.932], [6.733, 7.419, 19.482], [10.175, 10.285, 21.818], [6.473, 7.992, 15.254], [3.173, 2.309, 21.634], [0.119, 9.562, 19.041], [4.928, 0.9, 22.119], [10.178, 8.812, 23.208], [1.426, 0.897, 22.107], [10.167, 2.313, 21.628], [5.624, 2.817, 15.901], [1.42, 2.145, 15.269], [2.863, 4.191, 18.69], [8.426, 2.271, 23.591], [4.928, 6.148, 22.118], [3.256, 1.358, 17.721], [3.179, 8.811, 23.212], [6.688, 7.564, 21.633], [3.182, 7.557, 21.629], [3.18, 10.282, 21.821], [4.922, 4.709, 23.65], [1.071, 5.094, 16.171], [5.471, 8.388, 18.144], [1.428, 7.516, 23.577], [1.459, 1.54, 19.894], [1.459, 5.532, 18.058], [8.583, 4.91, 18.222], [8.438, 7.52, 23.59], [6.677, 5.036, 21.836], [8.488, 6.348, 20.008], [8.426, 0.904, 22.113], [1.427, 6.143, 22.111], [4.692, 5.262, 18.303], [4.921, 2.266, 23.595], [10.148, 6.609, 17.924], [4.933, 7.516, 23.588], [8.427, 4.714, 23.646], [10.177, 5.03, 21.825], [4.866, 1.06, 19.971], [6.683, 8.814, 23.218], [10.173, 3.56, 23.217], [1.429, 9.957, 23.632], [8.023, 2.882, 17.706], [3.025, 9.499, 18.904], [3.142, 7.686, 19.612], [1.872, 2.483, 12.296], [0.532, 7.373, 15.522], [1.283, 9.193, 16.458], [7.507, 1.88, 15.921], [8.817, 4.886, 16.236], [3.593, 1.714, 15.316], [7.827, 5.858, 14.553], [9.228, 2.508, 14.988], [8.931, 7.734, 15.339], [4.419, 9.944, 16.202], [3.562, 4.117, 12.676], [7.998, 9.27, 13.488], [10.429, 1.444, 17.646], [8.428, 10.357, 18.048], [0.258, 1.917, 13.601]]}, "structure_after_r2SCAN": {"cell_angstrom": [10.5, 10.5, 29.0], "elements": "Si O Si O O O O O O Si O O O O Si Si O Si O Si O O O O Si O Si Si O O Si O O Si Si Si O O O Si O Si O O O Si Si Si Si O O O O O O O O O O O Si Si O O Si O O Si O O O O O O O Hf Hf O O Hf O O O Hf O O Hf O Hf O O Hf O Hf O O Hf Hf O O Hf O O Hf O O O O Hf Hf Hf O O O O O Hf O Hf O O O O O O O O Hf Hf O O O Hf Hf Hf O O O O O O Hf Hf O O O Mg O Sm O Mg O Sm Sm O O O Sm O O Mg Mg", "tags": "000101000011010100011110011110011111011001010010000110010001110111100011112121111121212121212111112212112121222211122122222112111221221212221222111111111111111111", "positions_angstrom": [[9.522, 5.212, 6.573], [1.116, 10.161, 7.783], [8.882, 2.516, 6.566], [2.788, 9.152, 11.938], [2.77, 6.05, 5.74], [9.02, 5.814, 12.707], [8.828, 3.955, 5.789], [6.67, 3.954, 9.139], [2.35, 8.626, 5.858], [1.227, 9.735, 6.194], [4.501, 2.148, 13.061], [3.295, 6.487, 12.292], [7.623, 1.512, 6.299], [4.395, 8.454, 10.052], [9.323, 7.994, 6.512], [3.441, 4.453, 9.257], [2.025, 3.406, 5.478], [4.542, 7.228, 9.023], [2.175, 1.933, 7.529], [3.661, 9.753, 10.721], [10.027, 9.399, 9.998], [0.925, 1.962, 9.756], [4.859, 0.142, 11.37], [5.944, 7.46, 8.205], [6.15, 8.318, 6.825], [6.178, 2.374, 11.066], [2.6, 7.802, 12.866], [9.661, 7.816, 9.611], [2.817, 0.168, 9.639], [8.635, 5.38, 7.94], [1.447, 2.0, 6.071], [9.578, 1.015, 12.63], [3.52, 4.198, 14.574], [7.81, 9.223, 14.954], [9.671, 5.315, 11.36], [1.298, 3.055, 10.936], [1.71, 0.561, 5.35], [4.263, 3.123, 9.608], [7.768, 10.575, 10.963], [3.375, 7.465, 6.309], [9.518, 6.581, 5.73], [5.059, 4.479, 15.032], [7.717, 8.217, 6.405], [4.346, 5.744, 9.671], [3.365, 7.484, 7.934], [2.111, 4.739, 6.454], [5.559, 1.359, 12.182], [8.258, 4.146, 8.916], [6.875, 0.624, 7.465], [3.033, 4.495, 7.75], [9.944, 7.774, 8.019], [5.111, 5.787, 16.044], [0.154, 4.016, 11.652], [5.924, 9.937, 6.917], [8.842, 2.826, 8.164], [8.046, 8.14, 9.788], [4.935, 7.755, 5.853], [0.576, 4.932, 6.952], [10.242, 9.147, 5.824], [3.3, 8.099, 14.377], [8.418, 9.76, 9.769], [5.814, 2.679, 9.546], [5.98, 1.523, 8.457], [10.256, 6.56, 10.431], [8.197, 0.301, 12.539], [8.67, 4.51, 10.389], [1.042, 7.65, 13.191], [1.67, 0.915, 8.681], [10.326, 1.927, 6.194], [8.086, 10.448, 8.31], [2.22, 4.298, 10.301], [6.836, 1.047, 13.138], [6.611, 1.256, 17.738], [7.958, 10.574, 15.817], [1.449, 5.238, 23.363], [10.25, 3.595, 16.059], [8.455, 6.683, 21.833], [0.091, 4.456, 18.191], [8.217, 9.177, 18.741], [10.052, 8.248, 19.268], [5.84, 4.958, 13.689], [5.244, 3.97, 18.882], [6.698, 2.847, 21.357], [10.004, 2.81, 19.238], [1.443, 2.794, 23.301], [4.869, 6.948, 19.687], [3.198, 4.09, 22.94], [6.764, 6.336, 17.967], [6.699, 4.097, 22.944], [1.415, 7.134, 19.625], [4.952, 10.488, 23.36], [3.351, 2.872, 19.211], [10.196, 8.09, 21.342], [1.48, 10.928, 17.652], [8.495, 1.488, 19.672], [3.256, 7.18, 17.411], [4.799, 10.826, 17.849], [4.517, 8.359, 15.854], [6.702, 10.817, 21.547], [8.455, 10.495, 23.358], [6.897, 2.776, 19.095], [3.202, 5.561, 21.548], [8.41, 4.153, 19.692], [6.76, 7.948, 19.196], [10.199, 10.816, 21.536], [6.365, 8.361, 15.079], [3.197, 2.84, 21.352], [0.184, 10.006, 18.776], [4.953, 1.432, 21.838], [10.202, 9.344, 22.926], [1.45, 1.428, 21.825], [10.191, 2.844, 21.346], [5.571, 3.089, 15.68], [1.179, 2.613, 15.072], [2.913, 4.688, 18.459], [8.451, 2.802, 23.309], [4.953, 6.679, 21.836], [3.235, 1.839, 17.451], [3.204, 9.342, 22.93], [6.713, 8.095, 21.351], [3.206, 8.088, 21.347], [3.204, 10.813, 21.539], [4.946, 5.24, 23.368], [1.075, 5.522, 15.938], [5.475, 8.914, 17.915], [1.452, 8.047, 23.295], [1.476, 2.033, 19.616], [1.48, 5.96, 17.774], [8.613, 5.427, 18.038], [8.462, 8.051, 23.308], [6.702, 5.568, 21.554], [8.504, 6.852, 19.743], [8.45, 1.436, 21.831], [1.452, 6.674, 21.829], [4.75, 5.716, 18.047], [4.945, 2.797, 23.314], [10.174, 7.045, 17.687], [4.958, 8.048, 23.306], [8.452, 5.245, 23.365], [10.201, 5.562, 21.544], [4.901, 1.553, 19.677], [6.708, 9.345, 22.936], [10.198, 4.091, 22.936], [1.453, 10.488, 23.35], [8.12, 3.343, 17.478], [3.057, 9.992, 18.619], [3.174, 8.181, 19.327], [1.981, 2.521, 12.27], [0.576, 7.837, 15.256], [1.361, 9.806, 16.119], [7.372, 2.157, 15.685], [8.858, 5.306, 16.056], [3.305, 1.945, 14.934], [7.722, 6.166, 14.38], [9.015, 2.925, 14.754], [8.857, 8.042, 15.319], [4.361, 10.347, 15.928], [3.849, 4.401, 12.367], [8.076, 9.39, 13.349], [10.327, 1.84, 17.433], [8.511, 10.854, 17.778], [0.051, 2.406, 13.411]]}, "notes_on_the_results": {"known_limit": "Where our DFT code holds a lanthanide's 4f shell in the core, it uses pslibrary's PAW files with an added f projector. That projector was set by agreement with VASP, so a repeat in VASP isn't wholly independent. "}, "run_times": ["melt and quench of 2 cells with the learned potential PET-MAD, 64 runs (162 atoms): 2,073 to 5,385 s each on 4 vCPUs (AMD EPYC, Intel Xeon).", "r²SCAN relaxation in our DFT code, 128 runs (162 atoms): 126 to 837 s each on 16 vCPUs (AMD EPYC, Intel Xeon).", "HSE06 single point in our DFT code, 4 runs (162 atoms): 454 to 574 s each on 16 vCPUs (AMD EPYC)."]}